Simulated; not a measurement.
{"material": "amorphous Al₅₇Ca₄₃ oxynitride with 13% N", "family": "silicate glasses and oxynitrides", "design": {"base": "Al", "second": "Ca", "second_percent": 43, "third": null, "third_percent": 0, "fourth": null, "fourth_percent": 0, "nitrogen": 13}, "nominal_atomic_percent": {"Al": 25.83, "Ca": 19.49, "N": 7.11, "O": 47.57}, "method": "One cell of this glass, which learned potentials quenched from the melt and DFT then relaxed. One cell's values scatter about the glass's. Springs kept the hot anions from pairing. So fast a quench leaves more disorder than a real glass has, and the composition may really crystallise or unmix. VASP then calculated the cells in r²SCAN+rVV10 at one k-point, without spin. A cell counts as relaxed if no force is over 0.15 eV/Å. A learned potential proposes how the ions follow a strain or a field, and directions in which it slides are pinned. That can leave one cell's modulus a fifth too high. The moduli are Voigt's averages, an upper bound. Neighbours are counted within 1.32 times the cation's usual distance to its three nearest anions, and their means are over the cations. The mean bond length averages each kind of bond's median. The formation energy is from the elements' crystals and molecules, whose runs had their own cutoff and k-meshes, with no correction. The electrons' responses are plain r²SCAN's. The spectrum is of independent electrons on a finer mesh, with the empty bands raised by HSE06's shift. Tauc's line is fitted where α is 30,000 to 200,000 per cm, and no gap is given where it ends well below the cells' lowest transitions. The index is at 633 nm, from ε∞ in a finite field, with that spectrum's dispersion.", "check_against_measurements": {"summary": "Against measurements on dense films and bulk glasses of oxides and oxynitrides, this method's mean error, and its root-mean-square error in a change, were: density 1% low and 5% (45 cases); Young's modulus 18% low and 21% (29 cases); index 1% high and 3% (34 cases); dielectric constant κ 3% low and 37% (76 cases); Tauc gap 13% low and 23% (31 cases, and 1 with no value). Over amorphous materials of all sorts, they were 1% high and 2% for 50 bond lengths, and 1% high and 13% for 53 coordination numbers. No formation energy or thermal conductivity was compared.", "properties": {"density": {"bar": "met", "least_change_taken_as_resolved": "12%"}, "Young's modulus": {"bar": "missed, with an error in a change of 21% (23% among films), against a bar of 11% and 64% for predicting no change", "least_change_taken_as_resolved": "26%"}, "refractive index": {"bar": "missed, with an error in a change of 4.1% among films, against a bar of 3.5% and 19% for predicting no change", "least_change_taken_as_resolved": "7%"}, "dielectric constant κ": {"bar": "missed, with an error in a change of 37% (45% among films), against a bar of 15% and 90% for predicting no change", "least_change_taken_as_resolved": "45%"}, "Tauc gap": {"bar": "missed, with an error in a change of 23%, against a bar of 9% and 39% for predicting no change", "least_change_taken_as_resolved": "26%"}, "mean bond length": {"bar": "missed, with an error in a change of 2.7% among films, against a bar of 2% and 22% for predicting no change", "least_change_taken_as_resolved": "4%"}, "mean coordination number": {"bar": "missed, with an error in a change of 13% (15% among films), against a bar of 10% and 69% for predicting no change", "least_change_taken_as_resolved": "17%"}}}, "atoms_in_the_cell": {"Al": 25, "Ca": 19, "N": 7, "O": 46}, "density_g_per_cm3": 2.946, "youngs_modulus_gpa": 110.88, "mean_coordination": 4.773, "mean_bond_length_angstrom": 2.101, "formation_energy_ev_per_atom": -3.017, "bulk_modulus_gpa": 85.27, "shear_modulus_gpa": 43.202, "failures": [], "structure_from_the_learned_potential": {"cubic_cell_side_angstrom": 10.861, "positions_angstrom": {"Al": [[8.915, 6.557, 3.948], [1.874, 4.616, 10.027], [10.493, 8.131, 0.426], [5.869, 7.986, 8.216], [2.144, 7.597, 2.249], [8.846, 7.332, 8.42], [4.571, 8.512, 2.619], [6.651, 10.256, 7.912], [6.941, 10.565, 2.386], [1.819, 10.095, 3.901], [10.596, 3.943, 5.127], [5.636, 2.274, 3.245], [8.222, 5.011, 6.632], [8.266, 2.495, 1.871], [3.416, 5.72, 3.309], [0.27, 1.478, 2.99], [1.385, 10.429, 6.868], [5.071, 4.082, 5.608], [4.231, 6.609, 0.005], [2.028, 10.188, 9.729], [2.903, 3.106, 1.734], [9.645, 9.472, 3.008], [4.769, 3.481, 0.05], [5.173, 9.579, 10.553], [2.298, 4.84, 7.032]], "Ca": [[7.413, 7.812, 0.734], [6.413, 4.875, 2.065], [0.296, 4.946, 2.098], [7.211, 1.729, 10.108], [0.598, 6.99, 5.474], [0.029, 2.156, 7.588], [3.736, 0.35, 1.888], [4.997, 10.78, 5.272], [0.288, 2.066, 0.09], [6.162, 6.972, 5.026], [1.162, 7.469, 8.765], [7.758, 2.252, 5.561], [9.184, 4.367, 9.812], [9.745, 10.463, 9.188], [9.017, 9.38, 6.015], [2.507, 2.422, 5.0], [3.239, 2.058, 8.564], [3.515, 8.168, 6.406], [5.677, 4.95, 8.415]], "N": [[5.294, 7.819, 9.955], [3.908, 6.884, 1.861], [9.404, 3.66, 6.456], [4.71, 2.8, 1.767], [5.745, 9.417, 1.498], [7.671, 8.704, 8.123], [0.213, 10.556, 3.184]], "O": [[5.174, 9.462, 7.317], [7.206, 0.437, 6.665], [1.675, 9.318, 5.489], [2.681, 6.151, 10.085], [1.746, 1.832, 1.932], [1.673, 3.932, 8.426], [3.872, 4.046, 6.879], [9.413, 1.902, 9.451], [9.993, 2.461, 2.034], [5.339, 6.753, 7.103], [2.151, 6.819, 3.843], [2.424, 4.383, 2.758], [2.769, 9.208, 2.564], [4.845, 8.596, 4.349], [3.034, 0.476, 4.078], [3.543, 10.307, 10.596], [0.697, 7.161, 1.413], [8.217, 6.408, 5.555], [7.631, 6.573, 2.75], [1.33, 4.442, 5.667], [1.387, 0.921, 9.47], [5.725, 0.564, 3.297], [9.27, 8.963, 1.335], [0.619, 9.229, 10.316], [2.941, 3.422, 10.811], [8.056, 5.688, 8.296], [4.977, 2.51, 4.87], [7.817, 3.679, 0.625], [5.311, 2.817, 9.417], [9.518, 7.181, 10.118], [7.664, 0.938, 1.331], [0.27, 2.407, 4.455], [8.095, 10.06, 3.629], [4.81, 5.237, 4.272], [2.208, 6.551, 7.085], [6.243, 10.671, 9.587], [10.516, 10.728, 7.142], [2.144, 1.168, 6.797], [9.854, 8.046, 4.088], [0.337, 4.371, 10.798], [7.27, 2.991, 3.285], [5.284, 5.154, 10.851], [10.101, 5.244, 3.99], [6.63, 4.21, 6.37], [10.23, 7.61, 7.384], [2.179, 9.43, 8.129]]}}, "structure_relaxed_by_dft": {"cubic_cell_side_angstrom": 10.856, "positions_angstrom": {"Al": [[8.914, 6.551, 3.944], [1.871, 4.611, 10.029], [10.494, 8.126, 0.426], [5.874, 7.984, 8.205], [2.145, 7.583, 2.248], [8.836, 7.339, 8.409], [4.566, 8.51, 2.628], [6.642, 10.262, 7.914], [6.928, 10.553, 2.406], [1.815, 10.09, 3.888], [10.588, 3.942, 5.139], [5.634, 2.264, 3.253], [8.213, 5.021, 6.635], [8.258, 2.495, 1.871], [3.418, 5.716, 3.312], [0.262, 1.478, 2.994], [1.4, 10.42, 6.848], [5.073, 4.091, 5.607], [4.232, 6.605, 0.009], [2.032, 10.185, 9.724], [2.904, 3.094, 1.731], [9.635, 9.463, 3.006], [4.77, 3.466, 0.044], [5.178, 9.568, 10.551], [2.299, 4.84, 7.034]], "Ca": [[7.408, 7.794, 0.727], [6.405, 4.866, 2.069], [0.3, 4.919, 2.104], [7.21, 1.727, 10.102], [0.598, 6.984, 5.468], [0.045, 2.153, 7.58], [3.741, 0.346, 1.888], [4.94, 10.81, 5.303], [0.282, 2.052, 0.089], [6.161, 6.996, 5.016], [1.156, 7.468, 8.758], [7.775, 2.255, 5.562], [9.18, 4.365, 9.789], [9.763, 10.456, 9.151], [9.023, 9.375, 6.006], [2.507, 2.438, 4.988], [3.244, 2.057, 8.536], [3.515, 8.157, 6.405], [5.659, 4.955, 8.413]], "N": [[5.305, 7.807, 9.951], [3.915, 6.877, 1.869], [9.41, 3.679, 6.489], [4.715, 2.781, 1.762], [5.74, 9.413, 1.501], [7.663, 8.709, 8.095], [0.204, 10.55, 3.182]], "O": [[5.162, 9.468, 7.328], [7.184, 0.466, 6.672], [1.688, 9.306, 5.477], [2.683, 6.149, 10.078], [1.734, 1.835, 1.932], [1.677, 3.931, 8.424], [3.873, 4.053, 6.88], [9.417, 1.89, 9.441], [9.984, 2.463, 2.034], [5.337, 6.756, 7.089], [2.146, 6.808, 3.843], [2.436, 4.366, 2.773], [2.767, 9.197, 2.562], [4.837, 8.615, 4.358], [3.018, 0.49, 4.061], [3.545, 10.294, 10.593], [0.695, 7.144, 1.413], [8.208, 6.411, 5.548], [7.629, 6.571, 2.742], [1.337, 4.429, 5.667], [1.385, 0.921, 9.444], [5.716, 0.556, 3.327], [9.26, 8.948, 1.332], [0.623, 9.226, 10.312], [2.942, 3.424, 10.81], [8.037, 5.705, 8.293], [4.958, 2.523, 4.863], [7.811, 3.673, 0.619], [5.307, 2.809, 9.4], [9.517, 7.187, 10.101], [7.638, 0.938, 1.348], [0.252, 2.399, 4.469], [8.087, 10.041, 3.639], [4.819, 5.25, 4.273], [2.197, 6.551, 7.083], [6.259, 10.657, 9.6], [10.528, 10.733, 7.111], [2.193, 1.151, 6.774], [9.854, 8.039, 4.084], [0.33, 4.36, 10.791], [7.265, 2.992, 3.289], [5.274, 5.143, 10.852], [10.101, 5.239, 3.994], [6.629, 4.21, 6.371], [10.225, 7.631, 7.379], [2.17, 9.422, 8.122]]}}, "run_times": ["melt and quench on the learned potential PET-MAD-S 1.6 (with VASP's single points, to correct its pressure), 6 runs (97 to 104 atoms): 6,125 to 9,465 s each on 4 vCPUs (AMD EPYC).", "r²SCAN+rVV10 relaxation in VASP, 6 runs (97 to 104 atoms): 218 to 1,112 s each on 16 vCPUs (AMD EPYC, Intel Xeon).", "r²SCAN response to a field in VASP, 4 runs (97 to 104 atoms): 605 to 4,109 s each on 16 vCPUs (AMD EPYC, Intel Xeon).", "r²SCAN+rVV10 force constants in VASP, 4 runs (97 to 104 atoms): 380 to 732 s each on 16 vCPUs (AMD EPYC, Intel Xeon).", "r²SCAN+rVV10 elastic constants in VASP, 6 runs (97 to 104 atoms): 780 to 1,647 s each on 16 vCPUs (AMD EPYC, Intel Xeon).", "HSE06 levels in VASP, 4 runs (97 to 104 atoms): 136 to 318 s each on 16 vCPUs (AMD EPYC, Intel Xeon).", "r²SCAN optical spectrum in VASP, 4 runs (97 to 104 atoms): 473 to 1,105 s each on 16 vCPUs (AMD EPYC, Intel Xeon)."]}